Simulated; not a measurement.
{"formula": "FeSi2", "space_group": "Cmce", "property": "point defect", "of": {"defect": "C on Si's site", "site": ["Si", "16g", 0.1267, 0.0444, 0.727]}, "method": {"name": "r²SCAN supercell at one k-point, searched from several starting structures in PBEsol, corrected for its size, and set against HSE06's band edges, with the energies of the states that are stable or nearly so from a larger supercell of 144 atoms", "program": "VASP 6.6.1, with our DFT code for the band edges and the permittivity, and pydefect 0.10.1 for the correction", "known_error": "This sort of defect wasn't checked systematically, but donors' levels deeper than 0.1 eV were 0.4 eV from measured ones on average, and anion vacancies' 0.6 eV; formation energies were 0.5 eV off for Schottky and Frenkel pairs, nearly all in halides, and a like calculation of neutral oxygen vacancies was 0.8 eV off; those tests had no larger supercell."}, "notes": ["This method has missed carriers that trap themselves on low-spin Co in its oxides, so it may miss one on Fe here, and a level near a band edge may in truth be deeper.", "The remaining notes are on the crystal's structure and ground state.", "In an intermetallic compound, boride, carbide or silicide of a transition metal, the gap in r²SCAN can be too wide as well as too narrow."], "caution": "Some of these results are doubtful; see the notes after them.", "structure": {"cell": {"a": 9.815, "b": 7.704, "c": 7.755}, "sites": [["Fe", "8d", 0.2168, 0, 0], ["Fe", "8f", 0, 0.1932, 0.1878], ["Si", "16g", 0.1267, 0.0444, 0.727], ["Si", "16g", 0.1282, 0.2265, 0.4506]], "relaxed_in": "r²SCAN", "starting_structure": "a measured one from the Crystallography Open Database"}, "values": {"host_band_gap_eV": 1.6, "stable_charges": null, "transition_levels": [{"charges": "+1/0", "above_valence_band_eV": 0.39, "below_conduction_band_eV": 1.21}, {"charges": "0/-1", "above_valence_band_eV": null, "below_conduction_band_eV": null}], "formation_energy_with_fermi_level_at_valence_band_top_eV": {"+2": 3.2, "+1": 2.95, "0": 3.34, "-1": null}, "formation_energy_with_fermi_level_in_mid_gap_eV": 3.34, "growth_for_these_energies": {"favours_the_defect": "most", "chemical_potentials_from_elements_at_0_K_eV": {"C": -0.3, "Si": -0.3}, "in_equilibrium_with": ["solid FeSi from the Materials Project", "solid SiC from the Materials Project"]}, "unpaired_electrons": {"+1": 1, "0": 0, "-1": 1}, "capture_of_a_carrier": {"charge_before": 1, "captures": "electron", "zero_phonon_line_eV": 1.21, "relaxation_energy_eV": 0.2, "mean_phonon_energy_meV": 48, "huang_rhys_factor": null, "classical_barrier_to_nonradiative_capture_eV": null, "emission_peak_if_radiative_eV": 1.01, "emission_width_at_300_K_eV": 0.27}}, "ground_state": {"method": "r²SCAN", "program": "our DFT code", "energy_above_hull_meV_per_atom": 0, "magnetic_order": "none"}, "notes_on_the_results": {"notes": ["Charges from +2 to −2 were calculated, in a supercell of 72 atoms whose images lie 9.8 Å apart. There, at one mean-value k-point, away from Γ, VASP relaxed 85 defect structures with PBEsol, and then, with r²SCAN, the best at each charge that the defect held. A relaxation stops, often at its first step in the second functional, once it is predicted to gain under 4 meV more in the first or 8 meV in the second, and that gain is counted. One that runs out of steps may have up to 50 meV left. The size correction (after Kumagai and Oba) uses a static permittivity of 38 to 40 by axis. Each of two sites of Si had its own search through the charges. The numbers here are for the site Si1, on which the defect costs least in r²SCAN, to within 0.1 eV, in mid-gap.", "Aligned by the mean electrostatic potential, HSE06's valence-band top lies 0.30 eV below r²SCAN's, and its conduction-band bottom 0.38 eV above r²SCAN's, whose gap is 0.91 eV with the supercell's settings. Unless it is said below, a deep level stays put while those edges move, so its depth changes by that edge's shift.", "With r²SCAN, VASP also relaxed the states that are stable or nearly so in a larger supercell, of 144 atoms whose images lie 12.5 Å apart, and corrected them likewise. That changed their energies by +0.08 eV at +2, +0.05 eV at +1, +0.03 eV at 0, +0.01 eV at −1 and −0.03 eV at −2. The results include those changes, while the structures, the relaxation that follows a capture and any other state's energy are the first cell's. Counting from the valence-band top, the first cell alone gave (+1/0) at 0.40 eV. Not all of that is settled. A still larger cell might move (0/−1) by up to as much again, either way.", "At a charge of −1 the electron has a wide orbital made of the band's own states, so that electron's energy is counted from the conduction-band bottom, and moves with it from r²SCAN to HSE06.", "At a charge of 0, it has 3 Fe at 1.92 to 2.02 Å and 2 Si at 2.05 to 2.13 Å, where Si had 4 Fe at 2.31 to 2.39 Å and 5 Si at 2.45 to 2.56 Å (of which 1 Fe is now 3.42 Å away and 3 Si are now 2.92 to 2.98 Å away), and lies 0.9 Å off the site. At a charge of −1, with one unpaired electron and 67% of the atoms' spin on two Fe, it has 3 Fe at 1.91 to 2.03 Å and 2 Si at 2.04 to 2.12 Å, where Si had 4 Fe at 2.31 to 2.39 Å and 5 Si at 2.45 to 2.56 Å (of which 1 Fe is now 3.45 Å away and 3 Si are now 2.94 to 3.00 Å away), and lies 0.9 Å off the site. At a charge of +1, with one unpaired electron and 73% of the atoms' spin on one Fe, it has 3 Fe at 1.93 to 2.02 Å and 2 Si at 2.06 to 2.13 Å, where Si had 4 Fe at 2.31 to 2.39 Å and 5 Si at 2.45 to 2.56 Å (of which 1 Fe is now 3.45 Å away and 3 Si are now 2.92 to 3.02 Å away), and lies 0.9 Å off the site.", "At a charge of +1 the defect can capture an electron from the conduction-band bottom, which frees 1.21 eV. The atoms then move, by 0.9 amu^½ Å in mass-weighted distance, and give 0.20 eV to phonons, so the emission peaks at 1.01 eV. Of that relaxation, 0.04 eV is the correction for the cell's size, mostly for the ions' polarisation beyond it. The motion and its forces are only those within the cell. By the forces that set off that motion, the phonons' mean energy is 48 meV. That makes the band 0.23 eV wide at half its height in the cold, and 0.27 eV at 300 K. The classical barrier to capture and the Huang–Rhys factor are too sensitive to the small forces that were left on the initial structure to be given. Any error in HSE06's gap passes into these energies. Stiff modes rule the phonons' mean energy, so a Huang–Rhys factor made from it would be a lower bound. In our tests in GaN, this method's emission peaks were 0.15 to 0.9 eV too low.", "The levels on the other site are only for information, and are from r²SCAN's energies in the first supercell, counted from HSE06's valence-band top. On Si2 it costs 0.46 eV more in mid-gap, and has (+2/+1) at 0.21 eV; (+1/0) at 0.60 eV; (0/−1) at 1.01 eV; (−1/−2) at 1.23 eV.", "This method gives each carrier all of its band edge's move from r²SCAN to HSE06, or none of it, though a carrier may really take a part. Carriers that several atoms near the defect share, or that spread widely only in the larger supercell, are given none, which may leave the calculated state too low at a charge of +2. Carriers in a wide orbital are given all of it, which raises the calculated state by 0.4 eV at a charge of −1 and 0.8 eV at −2, and may be too much. So the energy at a charge of −1 or −2 turns on that, and isn't settled. That leaves the list of stable charges and the level (0/−1) unsettled.", "These numbers aren't settled, and are only for information. The charges that came out stable are +1, 0 and −1. With the Fermi level at the valence-band top, the formation energy came out at 4.78 eV at a charge of −1 and 6.48 eV at −2. Counted from the valence-band top, the runs put the level (0/−1) at 1.44 eV.", "An electron that might trap itself beside it wasn't sought. Only the nearest neighbours are listed, so longer bonds may be left out. An element's sites are numbered in the order in which the structure lists them. HSE06 may make the gap of a non-magnetic compound of Fe far too wide, as it does pyrite's by over 1 eV, so levels may lie nearer one edge or both than is given. The edges' error also passes into the formation energies of charged states, and of those with a shallow or localised carrier."]}, "run_times": {"this_property": ["Our DFT code, r²SCAN single point (24 atoms, 36 k-points): 13 s on 4 vCPUs (AMD EPYC).", "Our DFT code, HSE06 single point with band energies (24 atoms, 64 k-points, bands at 4 k-points): 3.9 min on 16 vCPUs (AMD EPYC).", "Our DFT code, r²SCAN single point with band energies (24 atoms, 64 k-points, bands at 4 k-points): 18 s on 4 vCPUs (AMD EPYC).", "Our DFT code, r²SCAN DFPT Γ-point phonons, permittivity and Born charges with their ground state (24 atoms, 72 k-points, further k-points of its own for the field's response): 91 s on 16 vCPUs (AMD EPYC).", "pydefect, finite-size charge corrections, 118 runs: 2 to 4 s each on 4 vCPUs, summing to 4.8 min.", "Its runs, timed or not, include those on the perfect crystal, and any on an element, but not those behind its hull of competing phases."]}}